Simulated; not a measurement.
{"material": "amorphous Zr₂Al₂O₇", "defect": "Ta in place of Zr", "method": "These results are calculated by density functional theory, in the hybrid HSE06 unless a key names another functional. The film is modelled by 6 periodic cells, with no surface, which were chosen from 8 for a low energy and a wide gap. First the learned potential PET-MAD-S 1.6 quenched them from the melt at about 60 K/ps, with springs to keep hot anions from pairing. r²SCAN then aged each by keeping whichever of over 100 local disturbances lowered it, and r²SCAN+rVV10 relaxed it to zero stress. Plain r²SCAN then relaxed its atoms once more. Each site is a random Zr atom of a cell. The film only relaxes about the defect, and isn't melted or annealed with it, so an impurity that was there during growth may be bonded otherwise. Our plane-wave PAW DFT code relaxed each charge at fixed volume and spin, first in r²SCAN (500 eV) from distorted starts and from the neighbouring charges' structures, and then in HSE06 (450 eV) from the best of those, at Γ. Spin–orbit coupling and zero-point motion are left out. Charged cells have Kumagai and Oba's correction, and vertical levels that of Gake et al., both in our own code, with the film's dielectric constants from perturbation theory in r²SCAN, at Γ in one to three of its cells.", "known_error": "In our tests, mostly on vacancies, H and main-group guests in oxides and nitrides, a site's thermodynamic level in HSE06 moved by 0.05 eV in VASP at the same structures (root mean square), by 0.2 in a cell four times as large, and by 0.2 with 60% more starts, which moved a mean of six sites by 0.1. Most hardly moved, and a few by 1 eV or more. Those starts moved HSE06's vertical levels by 0.4 eV, and formation energies in both HSE06 and r²SCAN by 0.2, apart from two sites in Si₃N₄. Where we compared them, HSE06's gaps of such cells lay from about 1.5 eV under measured ones (SiO₂ and AlN) to about 1 over (Nb₂O₅), so whether a level near an edge is in a real film's gap isn't settled.", "check_against_measurements": "In HSE06, eleven vertical levels in amorphous oxides were 0.9 eV from measured absorption, photoemission and detrapping energies (root mean square), which misses our bar of 0.6, though an absorption also has the attraction that these leave out. The error in a change was 1.2 eV, against 2.1 for predicting none. HSE06's thermodynamic levels in two silicate glasses failed against redox potentials in melts: under 80% of pairs were in order, and changes were worse than predicting none. A melt compensates each charge and these cells don't, and the errors follow the defect's charge, by about 1 eV for each unit.", "definitions": "A level is the Fermi level at which two relaxed charges are equal in energy, whatever barrier lies between them. A vertical level keeps the atoms of its first charge, and has no attraction between electron and hole. Each method's edges are its own highest filled and lowest empty levels of the same cell with nothing added. They can be tail states, and they and the film's own traps can lie on the miscoordinated atoms that a fast quench leaves. U is the level at which a charge gains an electron less that at which it loses one. It is given only at sites where every carrier is on or beside the defect, and the spin on the Ta changes in both steps with no bond between anions made or broken, so its mean needn't be the difference of the mean levels. A carrier counts as spread if under about half of it lies in a sphere of 15 atoms' volume. So small a cell can't hold a shallow, hydrogen-like state. A state with no unpaired electron is spin-restricted. Each method has its own state of each charge, which is the lowest that it found, except that one with a spread carrier has to be 0.7 eV lower to count, and one with a carrier trapped elsewhere 0.5 eV. Charges that weren't tried can be lower, as the film itself can trap further carriers. A bond is any contact within 0.45 Å of the covalent radii's sum that no third atom bridges at over 80°. Formation energies have the Fermi level at the method's own valence edge, and exchange atoms with bcc Ta and ω-Zr. They leave out what the glass itself gained, where undoing the defect shows a gain. If the Ta held all the change, its formal valence would be the charge plus 4. An atom's spin or share is that in its Voronoi cell.", "charges_tried": ["+1", "0", "−1"], "site": "4 of 6", "place_angstrom": [7.35, 2.85, 0.66], "bonds_of_the_Zr_that_was_there_in_r2scan": "O at 1.90, O at 2.02, O at 2.14, O at 2.16, O at 2.22, O at 2.23 Å", "the_host_cells_atoms_by_number_of_bonds_in_r2scan": {"Al": {"4": 10, "5": 8, "6": 2}, "O": {"2": 2, "3": 54, "4": 13, "5": 1}, "Zr": {"5": 1, "6": 8, "7": 10, "8": 1}}, "structure_before_relaxing_made_from_the_r2scan_host": {"lattice_angstrom": [[10.825, 0.363, -0.146], [0.36, 10.8, 0.11], [-0.147, 0.114, 10.931]], "positions_angstrom": {"Al1": [8.62, 1.6, 8.9], "Al2": [7.58, 10.21, 0.3], "Al3": [9.9, 3.07, 6.56], "Al4": [7.28, 7.01, 9.49], "Al5": [2.55, 7.29, 1.94], "Al6": [4.23, 2.61, 1.33], "Al7": [7.4, 5.77, 1.21], "Al8": [0.47, 0.32, 7.69], "Al9": [0.63, 0.97, 4.49], "Al10": [3.41, 1.1, 4.15], "Al11": [5.43, 6.5, 3.53], "Al12": [4.3, 4.5, 7.26], "Al13": [2.96, 9.18, 3.81], "Al14": [6.0, 3.12, 3.83], "Al15": [-0.04, 1.85, 0.77], "Al16": [7.26, 8.46, 2.86], "Al17": [5.66, 9.37, 5.38], "Al18": [8.4, 4.58, 8.65], "Al19": [2.14, 2.72, 6.81], "Al20": [8.94, 8.15, 7.1], "O21": [10.21, 2.54, 4.97], "O22": [6.53, 9.32, 1.5], "O23": [3.67, 8.76, 9.24], "O24": [0.43, 10.71, 1.55], "O25": [4.21, 10.71, 0.08], "O26": [4.81, 0.51, 8.17], "O27": [4.79, 2.16, 4.75], "O28": [2.15, 1.82, 5.27], "O29": [8.53, 4.0, 7.0], "O30": [3.69, 6.69, 3.3], "O31": [4.61, 6.11, 6.29], "O32": [0.76, 6.1, 5.64], "O33": [2.18, 10.78, 3.63], "O34": [6.29, 4.76, 0.22], "O35": [-0.23, 4.74, 3.29], "O36": [3.4, 4.2, 1.33], "O37": [8.05, 9.9, 3.7], "O38": [4.32, 10.17, 4.61], "O39": [8.63, 4.89, 4.64], "O40": [10.26, 11.22, 3.91], "O41": [4.17, 5.38, 8.77], "O42": [3.5, 7.03, 0.4], "O43": [6.34, 9.62, 10.0], "O44": [1.32, 6.0, 1.52], "O45": [7.97, 8.26, 8.53], "O46": [9.11, 2.29, 1.45], "O47": [7.23, 1.41, 7.67], "O48": [8.36, 7.0, 5.92], "O49": [5.66, 8.69, 7.03], "O50": [9.15, 9.68, 1.04], "O51": [2.59, 8.17, 5.22], "O52": [3.8, 2.76, 7.63], "O53": [1.46, 5.86, 9.66], "O54": [1.82, 1.6, 0.18], "O55": [6.36, 6.85, 2.08], "O56": [3.65, 8.99, 2.11], "O57": [10.57, 7.65, 7.48], "O58": [10.7, 8.15, 10.39], "O59": [1.82, 1.35, 8.07], "O60": [0.53, 3.49, 7.22], "O61": [8.59, 10.71, 9.57], "O62": [8.31, 6.47, 10.85], "O63": [1.35, 8.34, 2.83], "O64": [5.57, 7.18, 9.95], "O65": [4.28, 2.88, 10.47], "O66": [8.04, 4.44, 2.07], "O67": [5.87, 3.84, 6.74], "O68": [10.41, 8.63, 4.76], "O69": [6.79, 1.08, 0.3], "O70": [8.05, 3.19, 9.64], "O71": [8.78, 9.86, 6.69], "O72": [3.44, 1.49, 2.39], "O73": [2.33, 7.25, 7.62], "O74": [7.53, 2.31, 4.31], "O75": [1.0, 10.54, 6.13], "O76": [5.95, 4.93, 4.22], "O77": [0.12, 3.72, 0.63], "O78": [2.59, 4.58, 6.71], "O79": [10.08, 1.5, 10.01], "O80": [9.78, 1.59, 7.48], "O81": [2.48, 4.45, 4.0], "O82": [8.9, 7.62, 2.83], "O83": [6.11, 8.03, 4.27], "O84": [0.55, 2.24, 2.78], "O85": [1.88, 9.37, 0.04], "O86": [9.94, 5.39, 8.88], "O87": [7.17, 5.76, 8.25], "O88": [0.75, 9.53, 8.53], "O89": [5.77, 2.88, 2.13], "O90": [6.55, 10.82, 5.9], "Zr91": [4.49, 7.41, 8.03], "Zr92": [0.79, 5.48, 7.75], "Zr93": [1.76, 7.99, 9.61], "Zr94": [8.18, 0.37, 4.97], "Zr95": [2.52, 10.81, 1.46], "Zr96": [4.41, 5.19, -0.19], "Zr97": [9.41, 3.4, 3.21], "Zr98": [10.46, 10.26, 10.58], "Zr99": [5.48, 1.82, 6.74], "Zr100": [9.79, 6.57, 4.32], "Zr101": [1.53, 4.06, 2.33], "Zr102": [7.21, 5.27, 6.0], "Zr103": [2.76, 5.99, 5.14], "Zr104": [10.26, 9.55, 2.82], "Zr105": [10.56, 6.12, 10.76], "Zr106": [4.77, 8.91, 11.19], "Zr107": [3.39, 1.39, 9.45], "Zr108": [0.95, 8.51, 6.37], "Zr109": [7.04, 10.16, 8.16], "Ta110": [7.35, 2.85, 0.66]}}, "gap_in_hse06_ev": 5.17, "gap_in_r2scan_ev": 4.0, "levels": [{"charges": "+1/0", "above_valence_edge_in_hse06_ev": 4.74, "below_conduction_edge_in_hse06_ev": 0.43, "above_valence_edge_in_r2scan_ev": 3.88}, {"charges": "0/−1", "above_valence_edge_in_hse06_ev": 4.44, "below_conduction_edge_in_hse06_ev": 0.73, "above_valence_edge_in_r2scan_ev": 3.7, "notes_on_hse06": ["Here a carrier lies mainly on the film's atoms beyond the defect's first neighbours at charge −1, in a trap that the film has anyway or that the defect made."]}, {"charges": "+1/−1", "above_valence_edge_in_hse06_ev": 4.59, "below_conduction_edge_in_hse06_ev": 0.58, "above_valence_edge_in_r2scan_ev": 3.79, "notes_on_hse06": ["Here a carrier lies mainly on the film's atoms beyond the defect's first neighbours at charge −1, in a trap that the film has anyway or that the defect made."]}], "vertical_levels": [{"from_charge": "0", "to_charge": "+1", "above_valence_edge_in_hse06_ev": 3.42, "below_conduction_edge_in_hse06_ev": 1.76}], "gained_by_the_glass_itself_in_r2scan_ev": 0.08, "states_in_hse06": [{"charge": "+1", "unpaired_electrons": 0, "lowest_of_the_charges_tried_at_fermi_levels": "below 4.59 eV", "formation_energy_in_r2scan_ev": -1.11, "correction_included_in_hse06_ev": 0.12, "bonds_of_the_added_Ta": "O at 1.84, O at 1.91, O at 1.99, O at 2.07, O at 2.09, O at 2.09 Å", "unpaired_electrons_tried_in_either_method": [0], "starts": {"HSE06": 1, "r²SCAN": 9}, "largest_force_ev_per_angstrom": 0.035, "relaxed_positions_of_atoms_that_moved_over_0.15_angstrom": {"Al7": [7.59, 5.94, 1.5], "Al9": [0.69, 0.94, 4.64], "Al15": [0.06, 1.93, 0.66], "O21": [10.38, 2.66, 4.96], "O34": [6.53, 4.57, 0.04], "O37": [8.21, 9.87, 3.68], "O40": [10.26, 11.37, 3.96], "O46": [9.15, 2.41, 1.32], "O55": [5.89, 6.43, 1.74], "O63": [1.4, 8.47, 2.75], "O68": [10.4, 8.57, 4.56], "O69": [6.95, 1.14, 0.44], "O77": [0.22, 3.79, 0.53], "O82": [8.35, 7.13, 2.76], "O84": [0.56, 2.37, 2.64], "Zr96": [4.68, 5.31, -0.03], "Zr104": [10.39, 9.8, 2.79]}}, {"charge": "0", "unpaired_electrons": 1, "carriers": "on or beside the defect", "formation_energy_in_r2scan_ev": 2.77, "bonds_of_the_added_Ta": "O at 1.86, O at 1.97, O at 2.07, O at 2.10, O at 2.12, O at 2.18 Å", "atoms_with_most_spin": [{"atom": "Ta110", "spin": 0.51}, {"atom": "Zr97", "spin": 0.13, "from_the_added_atom_angstrom": 3.1, "bonds": "O at 2.08, O at 2.10, O at 2.12, O at 2.14, O at 2.17, O at 2.29, O at 2.53, O at 2.74 Å"}], "other_minima": [{"uncorrected_energy_over_this_in_hse06_ev": -0.27, "unpaired_electrons": 1, "carriers": "some trapped elsewhere in the film"}], "unpaired_electrons_tried_in_either_method": [1], "starts": {"HSE06": 2, "r²SCAN": 10}, "largest_force_ev_per_angstrom": 0.032, "relaxed_positions_of_atoms_that_moved_over_0.15_angstrom": {"Al7": [7.56, 5.95, 1.46], "Al15": [0.1, 1.95, 0.46], "Al16": [7.3, 8.58, 2.97], "O21": [10.31, 2.68, 4.97], "O34": [6.53, 4.61, 0.11], "O35": [-0.32, 4.78, 3.16], "O37": [8.21, 9.88, 3.71], "O40": [10.21, 11.45, 3.88], "O41": [4.21, 5.41, 8.92], "O46": [9.34, 2.5, 1.2], "O55": [5.87, 6.48, 1.76], "O63": [1.4, 8.49, 2.73], "O68": [10.39, 8.58, 4.54], "O69": [6.96, 1.12, 0.55], "O74": [7.51, 2.29, 4.47], "O77": [0.37, 3.77, 0.52], "O79": [10.22, 1.45, 9.8], "O80": [9.71, 1.54, 7.35], "O82": [8.34, 7.15, 2.76], "Zr96": [4.7, 5.3, 0.0], "Zr104": [10.38, 9.82, 2.8], "Ta110": [7.46, 2.89, 0.79]}}, {"charge": "−1", "unpaired_electrons": 0, "carriers": "some trapped elsewhere in the film", "lowest_of_the_charges_tried_at_fermi_levels": "above 4.59 eV", "formation_energy_in_r2scan_ev": 6.47, "correction_included_in_hse06_ev": 0.17, "bonds_of_the_added_Ta": "O at 1.83, O at 1.93, O at 2.05, O at 2.06, O at 2.09, O at 2.10 Å", "trapped_pairs": [{"what": "a pair of electrons", "mainly_on": [{"atom": "Zr91", "share": 0.23, "from_the_added_atom_angstrom": 6.2, "bonds": "O at 2.10, O at 2.11, O at 2.15, O at 2.17, O at 2.27, O at 2.29 Å"}, {"atom": "Zr96", "share": 0.22, "from_the_added_atom_angstrom": 4.1, "bonds": "O at 1.96, O at 2.15, O at 2.18, O at 2.22, O at 2.31, O at 2.67, O at 2.72 Å"}, {"atom": "Zr93", "share": 0.19, "from_the_added_atom_angstrom": 7.4, "bonds": "O at 2.05, O at 2.10, O at 2.20, O at 2.22, O at 2.25, O at 2.25, O at 2.32 Å"}]}], "other_minima": [{"uncorrected_energy_over_this_in_hse06_ev": 0.35, "unpaired_electrons": 2}, {"uncorrected_energy_over_this_in_hse06_ev": 0.46, "unpaired_electrons": 2}, {"uncorrected_energy_over_this_in_hse06_ev": 0.62, "unpaired_electrons": 0, "carriers": "on or beside the defect"}], "unpaired_electrons_tried_in_either_method": [0, 2], "starts": {"HSE06": 5, "r²SCAN": 19}, "largest_force_ev_per_angstrom": 0.032, "relaxed_positions_of_atoms_that_moved_over_0.15_angstrom": {"Al12": [4.34, 4.46, 7.12], "O23": [3.76, 8.93, 9.25], "O41": [4.39, 5.26, 8.63], "O42": [3.47, 7.18, 0.48], "O52": [3.83, 2.72, 7.49], "O53": [1.57, 5.73, 9.7], "O54": [1.74, 1.66, 0.3], "O65": [4.23, 2.76, 10.39], "Zr91": [4.4, 7.3, 8.09], "Zr93": [2.02, 7.93, 9.7], "Zr96": [4.23, 5.36, -0.38]}}]}